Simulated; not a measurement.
{"formula": "YSc3Zr2", "space_group": "Cmcm", "property": "relaxed structure and formation energy", "method": {"name": "r²SCAN", "program": "dft", "known_error": "On alloys and other crystals with few anions or none in our tests, it missed measured formation enthalpies by 0.05 eV per atom and volumes by 1.5% on average. Its competing phases and elements may have used any of our builds. Put on one zero, their energies agreed within 0.13 meV per atom in nine of ten, but about one magnetic run in fifty ended in another state."}, "notes": ["A learned potential took the relaxation's first steps, and DFT finished it. No distortion of lower symmetry was looked for, except any that an order of spins or orbitals brings, so the crystal may be unstable against one.", "The hull is built from a list of measured and predicted phases of these elements, in the same method. Most of those were relaxed by a learned potential and then loosely by DFT, which in a few left the potential's cell as it was.", "In our tests the cohesive energies of 22 transition metals missed by 0.4 eV per atom on average, and a compound carries its elements' errors in proportion.", "The states at the Fermi level are averaged over about 0.1 eV.", "A label such as Sc1 counts that element's sites, in the structure's order.", "The formation energy is relative to hcp Y (ferromagnetic in r²SCAN, unlike the real metal; the moments lower that metal by about 40 meV per Y atom), hcp Sc (ferromagnetic in r²SCAN, unlike the real metal; the moments lower that metal by about 40 meV per Sc atom) and ω-Zr (lower in r²SCAN than its usual form).", "Our list of phases has no other structure of this formula, so none was compared."], "caution": "Some of these results are doubtful; see the notes after them.", "values": {"formation_energy_eV_per_atom": 0.068, "energy_above_hull_meV_per_atom": 76, "cohesive_energy_eV_per_atom": 4.53, "band_gap_eV": 0.0, "states_at_fermi_level_per_eV_per_atom": 1.34, "unenhanced_sommerfeld_coefficient_mJ_per_K2_per_mol_of_atoms": 3.17, "density_g_per_cm3": 4.39, "volume_Å3_per_atom": 25.61, "magnetic_order": "antiferromagnetic", "kind_of_order_is_decided_in_this_method": false, "net_moment_μB_per_formula_unit": 0.0, "dimensions_of_bonding": 3, "is_polar": false, "nearest_neighbours_Å": {"Sc–Zr": 3.16, "Sc–Sc": 3.19, "Y–Y": 3.33}, "neighbours": {"Y": "2 Y at 3.33 Å, 8 Sc (2 at 3.35, 4 at 3.37 and 2 at 3.56 Å) and 2 Zr at 3.38 Å [anticuboctahedron]", "Sc1": "4 Zr (2 at 3.16 and 2 at 3.21 Å), 6 Sc (4 at 3.19 and 2 at 3.33 Å) and 2 Y at 3.56 Å [anticuboctahedron]", "Sc2": "6 Sc (2 at 3.19, 2 at 3.33 and 2 at 3.73 Å), 3 Zr (2 at 3.21 and 1 at 3.22 Å) and 3 Y (1 at 3.35 and 2 at 3.37 Å) [cuboctahedron]", "Zr1": "6 Sc (2 at 3.16 and 4 at 3.21 Å) and 6 Zr (4 at 3.25 and 2 at 3.33 Å) [cuboctahedron]", "Zr2": "4 Sc (2 at 3.21 and 2 at 3.22 Å), 6 Zr (4 at 3.25 and 2 at 3.33 Å) and 2 Y at 3.38 Å [anticuboctahedron]"}, "lowest_mixture_of_other_formulas": [{"formula": "Sc", "share_of_atoms": 0.458}, {"formula": "ScZr8", "space_group": "P6/mmm", "share_of_atoms": 0.375, "formation_energy_eV_per_atom": -0.02, "structure_is_by_analogy": true}, {"formula": "Y", "share_of_atoms": 0.167}], "energy_above_that_mixture_meV_per_atom": 76}, "structure": {"cell": {"a": 3.331, "b": 17.647, "c": 10.454}, "sites": [["Y", "4c", 0, 0.2211, 0.25], ["Sc", "4c", 0, 0.8992, 0.25], ["Sc", "8f", 0, 0.3446, 0.0071], ["Zr", "4a", 0, 0, 0], ["Zr", "4c", 0, 0.5545, 0.25]], "relaxed_in": "r²SCAN", "before_relaxation": {"source": "a calculated one from the Alexandria database", "space_group": "Cmcm", "cell": {"a": 3.308, "b": 17.438, "c": 10.479}, "sites": [["Y", "4c", 0, 0.2205, 0.25], ["Sc", "4c", 0, 0.8977, 0.25], ["Sc", "8f", 0, 0.343, 0.0064], ["Zr", "4a", 0, 0, 0], ["Zr", "4c", 0, 0.5535, 0.25]]}}, "notes_on_the_results": {"notes": ["The magnetic order is undecided, since the lowest states are too close to rank with confidence. Only some starts reach its moments, and DFT often gives such a metal moments that the real one lacks, so this one's may not be real."]}, "run_times": {"relaxation_and_ground_state": ["The learned potential PET-MAD, first guess at the structure, which DFT may not use (12 atoms): 14 s on 4 vCPUs (AMD EPYC).", "r²SCAN single point, 3 runs (12 atoms): from 9 s (144 k-points, light settings) to 23 s (40 k-points, spin-polarised) on 4 vCPUs (AMD EPYC), summing to 50 s.", "r²SCAN single point, 20 runs: from 12 s (12 atoms, 144 k-points, spin-polarised, light settings) to 1.9 min (24 atoms, 160 k-points, spin-polarised) on 16 vCPUs, summing to 9.1 min.", "r²SCAN relaxation, 2 runs (12 atoms, 144 k-points, spin-polarised, 6 steps): 73 to 96 s each on 16 vCPUs (AMD EPYC).", "r²SCAN single point with band energies (24 atoms, 160 k-points, bands at 106 k-points, spin-polarised): 2.3 min on 16 vCPUs (AMD EPYC).", "Together these used 3.9 vCPU-hours."]}}